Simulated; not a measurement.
{"formula": "Y2MgCo5B2", "space_group": "P4/mbm", "property": "plasma frequency and Fermi velocity", "method": {"name": "r²SCAN", "program": "The DFT code and BoltzTraP2 26.3.1", "known_error": "In our tests on 28 metals, its plasma frequencies missed the measured ones by 13% in the median and were mostly too high, most of all in the magnets Fe and FeSn, at 1.7 and 2.6 times the measured."}, "notes": ["BoltzTraP2 interpolated the bands from 352 irreducible k-points. The sums over the Fermi surface are at 300 K, without spin–orbit coupling. The plasma frequency is Drude's, unscreened. All electrons are taken to have one mean free path λ, which isn't calculated. Correlations that make electrons heavier are left out.", "These are the figures of the magnetic order that is given, and can change much with that order.", "The remaining notes are on the crystal's structure and ground state.", "r²SCAN puts the magnetic metals Cr, Fe and Co too low in energy beside many of their compounds, so one that has been made can seem unstable, most of all where that element is among its competing phases.", "r²SCAN can give a metal moments that are too large, or that the real one lacks, and can choose the wrong order."], "caution": "The crystal's structure or ground state is in some doubt; see the notes after the results.", "values": {"plasma_frequency_eV": 2.79, "rms_fermi_velocity_1e5_m_per_s": 2.8, "resistivity_times_mean_free_path_1e-16_ohm_m2": 19.0, "lowest_plasma_frequency_eV": 2.21, "highest_plasma_frequency_eV": 3.69, "resistivity_times_mean_free_path_along_best_axis_1e-16_ohm_m2": 11.2, "resistivity_times_mean_free_path_along_worst_axis_1e-16_ohm_m2": 29.1, "spin_polarisation_of_current_percent": 8}, "structure": {"cell": {"a": 9.218, "c": 3.035}, "sites": [["Y", "4g", 0.1781, 0.6781, 0], ["Mg", "2a", 0, 0, 0], ["Co", "2c", 0, 0.5, 0.5], ["Co", "8j", 0.0694, 0.2367, 0.5], ["B", "4g", 0.3829, 0.8829, 0]], "relaxed_in": "r²SCAN", "starting_structure": "a guess, made by putting other elements into a known structure and scaling its cell"}, "ground_state": {"method": "r²SCAN", "program": "dft", "energy_above_hull_meV_per_atom": 150, "magnetic_order": "ferrimagnetic", "kind_of_order_is_decided_in_this_method": false}, "notes_on_the_results": {"notes": ["The plasma frequency is 2.21 eV in the ab plane and 3.69 along c, with a root mean square of 2.79.", "The resistivity times λ is 29.1 × 10⁻¹⁶ Ω m² in the ab plane and 11.2 along c, with a harmonic mean of 19.0.", "The mean plasma frequency is 2.05 eV for the majority spin and 1.90 eV for the minority spin, which add in squares. In these sums the two spins have 0.20 and 0.29 states per eV and atom, with root-mean-square velocities of 3.24 and 2.47 × 10⁵ m/s. With one relaxation time, the current's spin polarisation is 8%, in favour of the majority spin.", "The remaining notes are on the crystal's structure and ground state.", "The magnetic order is undecided, since the lowest states are too close to rank with confidence."]}, "run_times": {"this_property": ["r²SCAN single point with band energies, 5 runs (20 atoms, 352 k-points, spin-polarised): from 73 s (bands at 65 k-points) to 2.7 min (bands at 320 k-points) on 16 vCPUs (Intel Xeon), summing to 11 min.", "BoltzTraP2, band interpolation and Boltzmann transport, 3 runs (20 atoms): from 4 s (19 bands, 65 irreducible k-points) to 6 s (20 bands, 352 irreducible k-points) on 4 vCPUs (AMD EPYC), summing to 15 s.", "Together these used 2.8 vCPU-hours."]}}